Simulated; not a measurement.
{"formula": "La2YTe4", "space_group": "I-42d", "property": "optical response and colour of a metal", "method": {"name": "r²SCAN+rVV10", "program": "dft", "known_error": "In our tests on 21 metals, its reflectance near 633 nm missed the measured one by 4 percentage points in the median, but by 19 to 28 in copper, TiN and AuAl₂, and in an earlier test by 38 in VN."}, "notes": ["The spectrum is that of independent particles, without local fields or spin–orbit coupling. The free electrons' damping isn't calculated, but taken as 0.1 eV. The transitions between bands are smeared by 0.1 eV, and their lifetimes, which would smooth peaks and dips, are left out.", "A reflectance is a flat surface's at normal incidence, and the colour is that of its mirror reflection in daylight. They and ε are means over polarisations. The film is free-standing and has that mean ε, and the sunlight is AM1.5G. The sphere is far smaller than the wavelength, and a value for a range is a mean over photon energy.", "r²SCAN+rVV10 misplaces the f levels of La, so the transitions from or to them are unreliable.", "The lowest plasmon is taken as the first energy at which ε₁ rises through zero with an ε₂ under 2, or under 5 if that zero is sharp. The strongest peak of energy loss can lie far higher. Over 8 eV ε₁ often grazes zero, so the plasmon can be many eV wide, and another zero could have counted. Its energy hasn't been tested against measurement."], "structure": {"cell": {"a": 9.474, "c": 9.67}, "sites": [["La", "8d", 0.3805, 0.25, 0.125], ["Y", "4a", 0, 0, 0], ["Te", "16e", 0.0731, 0.1817, 0.2961]], "relaxed_in": "r²SCAN+rVV10", "starting_structure": "a guess, made by putting other elements into another crystal's structure, and relaxing or resizing it with learned potentials"}, "values": {"unscreened_plasma_energy_of_free_electrons_eV": 2.15, "least_unscreened_plasma_energy_over_polarisations_eV": 2.07, "polarisation_of_plasmon_and_onset": "none, as they are those of the mean ε", "lowest_plasmon_eV": 15.26, "interband_onset_eV": null, "reflectance_percent": {"450 nm": 37, "550 nm": 36, "633 nm": 30, "650 nm": 29}, "permittivity_at_633_nm": {"ε1": 11, "ε2": 2.4}, "interband_ε2": {"0.5 eV": 8.3, "0.75 eV": 10, "1 eV": 3.6, "1.25 eV": 3.0, "1.5 eV": 2.9, "2 eV": 2.5, "3 eV": 11, "5 eV": 9.5}, "colour_CIELAB": {"L*": 65, "a*": -5, "b*": -3, "C*": 6}, "sunlight_absorbed_by_an_opaque_piece_percent": 68, "daylight_through_a_10_nm_film_percent": 48, "width_of_hyperbolic_range_eV": 0.0, "absorption_of_a_small_sphere_in_water_um2_per_um3": {"400 to 700 nm": 5.8, "700 to 1350 nm": 5.7}, "mean_interband_ε2_from_800_to_2500_nm": 5.3}, "ground_state": {"method": "r²SCAN+rVV10", "program": "dft", "energy_above_hull_meV_per_atom": 52, "magnetic_order": "none"}, "notes_on_the_results": {"notes": ["The free electrons' plasma energy is 2.15 eV (2.2 across c and 2.1 along c). The mean ε₁ first rises through zero at 0.97 eV, but with an ε₂ of 4.5 that is too damped to count as a plasmon. With such a loss a zero counts only if its width is under a fifth of its energy, and this one's width is 0.32 eV. The lowest zero that is sharp, or has little loss, is the plasmon at 15.26 eV.", "Up to 8 eV, the mean ε₂ of the transitions between bands has a local peak of 15 at 3.8 eV. It is already over 1 at 0.3 eV, the lowest energy that is looked at, so no onset is given. A clear window, in which it stays under 1 just above the plasmon, is looked for only where the plasmon lies under 5 eV.", "At 633 nm, depending on the polarisation, it reflects 29% across c and 31% along c, a contrast of 2 points.", "Between 0.5 and 5 eV, a small sphere of it in water absorbs with its most prominent peak at 0.95 eV, where its cross-section for each volume is 15 μm² per μm³ and ε is −2.3 + 5.4i for the polarisation that absorbs most. By 5 eV that cross-section has risen further, to 51. The sphere's plasmon needs ε₁ near −3.5 and a small ε₂.", "From 4.90 eV to 5.00 eV, ε₁ is negative for one polarisation and positive for another, and that is the widest of several such stretches. But to count as hyperbolic it has to be larger in size than ε₂ in both, and no such range is 0.05 eV wide. Within that stretch it comes nearest at 4.96 eV, where ε is 0.03 + 9.8i across c and −0.75 + 9.3i along c."]}, "run_times": {"this_property": ["r²SCAN+rVV10 single point with independent-particle optics (14 atoms, 192 k-points, 48-point k-mesh for the optics, 276 bands, k·p interpolation between the k-points): 63 s on 16 vCPUs (Intel Xeon)."]}}